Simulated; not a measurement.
{"formula": "CaFeTi2O6", "space_group": "P4_2/nmc", "property": "refractive index and optical absorption", "method": {"name": "r²SCAN+U by independent particles, moved to HSE06's gap, without excitons, local fields, phonons or spin–orbit coupling", "program": "dft", "known_error": "We have no test on magnets, and in our tests on 54 other crystals with direct gaps over 1.2 eV, it missed the refractive index measured below the gap by 3% on average."}, "notes": ["Those differ slightly, which adds to the error of any difference between the runs, and can by itself fail a check.", "In a magnet one shift for all transitions is crude, and those within an ion's own shell, which colour many such crystals, are missing.", "The onsets share the error of HSE06's gap. In our tests on 44 magnetic insulators of 3d metals, HSE06 missed the measured gap, mostly an edge of absorption, by 0.7 eV on average, and was usually too wide.", "The remaining notes are on the crystal's structure and ground state.", "In our tests on oxides, the gap in r²SCAN with a U missed measured ones by 0.5 eV on average, and was about as often too wide as too narrow.", "r²SCAN+U can choose the wrong magnetic order, or give one to a crystal that really has none."], "caution": "Some of these results are doubtful; see the notes after them.", "values": {"refractive_index_at_long_wavelengths": 2.37, "electronic_permittivity": 5.64, "refractive_index_at_589_nm": 2.57, "refractive_index_at_589_nm_by_polarisation": {"across c": 2.55, "along c": 2.6}, "birefringence_at_long_wavelengths": 0.012, "birefringence_at_589_nm": 0.049, "abbe_number": null, "onset_of_direct_absorption_at_1_per_μm_eV": 2.23, "onset_above_band_gap_eV": 0.52, "onset_of_direct_absorption_at_10_per_μm_eV": 3.61, "direct_absorption_at_589_nm_per_μm": 0.46, "efficiency_of_an_ideal_solar_cell_0.5_μm_thick_by_direct_absorption_percent": 14.4}, "structure": {"origin_choice": 2, "cell": {"a": 7.495, "c": 7.582}, "sites": [["Ca", "4d", 0.25, 0.25, 0.2227], ["Fe", "2a", 0.75, 0.25, 0.75], ["Fe", "2b", 0.75, 0.25, 0.25], ["Ti", "8e", 0, 0, 0], ["O", "8f", 0.0569, 0.9431, 0.25], ["O", "8g", 0.25, 0.0561, 0.9636], ["O", "8g", 0.25, 0.5418, 0.5726]], "relaxed_in": "r²SCAN+U (U = 2.5 eV on Fe and 1.4 eV on Ti)", "starting_structure": "a calculated one from the Materials Project"}, "ground_state": {"method": "r²SCAN+U", "program": "dft", "energy_above_hull_meV_per_atom": 11, "magnetic_order": "ferromagnetic", "kind_of_order_is_decided_in_this_method": false}, "notes_on_the_results": {"notes": ["Every transition is moved up by 0.48 eV, which makes the least direct gap 1.78 eV, as in HSE06. The band gap in HSE06 is 1.71 eV, and without a phonon or the flip of a spin nothing is absorbed between the two.", "The transition across r²SCAN+U's least direct gap, at Γ, is forbidden or nearly so: its Kane energy 2|p|²/m is under 0.01 eV. The first transition at that point whose mean Kane energy is 1 eV or more lies 1.83 eV higher.", "Direct absorption that is under 1 per μm, but can still matter in a thick piece, begins at the least direct gap of 1.78 eV.", "Some polarisation reaches 1 per μm at 2.11 eV, and at 2.28 eV all of them do, a spread of 0.18 eV. By axis, it is first reached at 2.28 eV across c and 2.11 eV along c.", "Up to 9 eV, the mean ε₂, smoothed, has a peak of 7.7 at 5.0 eV.", "Light of 589 nm lies above the direct gap, so the index there is the real part of a complex one, which we haven't tested and which can change fast with the wavelength. The mean index rises by 0.1330 from 656 to 486 nm, for an Abbe number of 11.8, which doesn't count, since the crystal absorbs at or near those wavelengths.", "Sunlight (AM1.5G) offers 22.2 mA/cm² above the band gap of 1.71 eV, of which a film 500 nm thick on a mirror, with no reflection at its front, absorbs 11.2 by direct transitions. With only the radiative loss of a perfect absorber with that gap, a film's efficiency would be 14.4%.", "The remaining notes are on the crystal's structure and ground state.", "The magnetic order is undecided, since the lowest states are too close to rank with confidence.", "The gap depends on the order: in r²SCAN+U and on the same k-points, another state, with opposed spins and no net moment, has a gap that is 0.10 eV wider."]}, "run_times": {"this_property": ["HSE06 single point with band energies, 2 runs (40 atoms, 3×3×3 k-mesh, bands at 5 k-points, spin-polarised): 6.1 to 6.9 min each on 32 vCPUs (AMD EPYC).", "PBEsol+U single point (40 atoms, 8 k-points, spin-polarised): 26 s on 4 vCPUs (AMD EPYC).", "PBEsol+U search for the lowest filling of the orbitals (40 atoms, 8 k-points, spin-polarised, light settings): 14 min on 4 vCPUs (AMD EPYC).", "PBEsol+U single point (40 atoms, 8 k-points, spin-polarised): 26 s on 4 vCPUs (AMD EPYC).", "r²SCAN+U single point with independent-particle optics, 2 runs (40 atoms, 96 k-points, spin-polarised): 65 s (1 k-point for the optics, 129 empty bands) and 26 min (181 empty bands) on 16 vCPUs (AMD EPYC).", "Together these used 15 vCPU-hours."]}}